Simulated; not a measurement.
{"formula": "Am2TaVO6", "space_group": "P2_1/c", "property": "magnetic ground state among collinear orders", "method": {"name": "r²SCAN+U (U = 1 eV on V)", "program": "dft", "known_error": "On oxides and halides with a U in our tests, it told rightly whether a magnet has a net moment or is an antiferromagnet in 158 of 184, missed measured ordered moments by 0.3 μB on average, and gave an order to 10 of 11 that really have none."}, "notes": ["The moments are spins alone, and a site's is that within a sphere whose radius is about 0.4 of its atom's shortest bond.", "The values with spin–orbit coupling rest on a further run, with no atom moved and the spins started along c. All the others leave it out.", "The polarisation is averaged over about 0.1 eV.", "Nearly all the compounds of Am from which the hull is built are copies of like elements' compounds, so a missing competing phase is likelier than usual.", "A partly filled 5f shell has several states in r²SCAN, and a calculation can end in one that is up to 0.1 eV per atom above the lowest, with another gap and another ranking of the magnetic orders. An order of the 5f electrons can distort a crystal far more here than it really does: in our tests it strained a cubic one by 3.5%. In our tests against measurement, r²SCAN bound trivalent americium too weakly, by about 0.8 eV for each Am atom, and tetravalent by 0.4. So it can make americium divalent where it really isn't.", "The moments on americium are the spins alone, without the orbital moment. In trivalent americium, the usual kind, the orbital moment cancels the spin, so americium may really have no moment.", "The fillings of the 5f orbitals in these states weren't compared, so some of the difference between them may not be a coupling of the spins."], "caution": "Some of these results are doubtful; see the notes after them.", "values": {"magnetic_order": "ferrimagnetic", "kind_of_order_is_decided_in_this_method": true, "net_moment_μB_per_formula_unit": 10.0, "magnetisation_T": 0.92, "site_moments_μB": {"Am": 5.8, "V": -2.12}, "spin_polarisation_at_fermi_level_percent": 99, "whole_band_gap_of_the_insulating_spin_eV": 1.68, "with_spin_orbit": {"sizes_of_spin_moments_μB": {"Am": 5.61, "V": 2.12}, "net_spin_moment_μB_per_formula_unit": 9.69}, "without_it_on_the_same_k_points": {"sizes_of_spin_moments_μB": {"Am": 5.8, "V": 2.12}, "net_spin_moment_μB_per_formula_unit": 10.0}, "list_of_orders_from_another_structure_or_filling": [{"order": "spins opposed in 3/4 of the Am–V pairs at 3.45 Å, half of the Am–Am pairs at 4.03 Å, half at 5.59 Å and half at 5.65 Å", "energy_meV_per_magnetic_atom": -30}, {"order": "spins opposed in half of the Am–V pairs at 3.45 Å, all of the Am–Am pairs at 4.03 Å, all at 5.59 Å and half at 5.65 Å", "energy_meV_per_magnetic_atom": -20}, {"order": "spins opposed in half of the Am–V pairs at 3.45 Å, none of the Am–Am pairs at 4.03 Å, all at 5.59 Å and half at 5.65 Å", "energy_meV_per_magnetic_atom": -13.4}, {"order": "the ground state's order (spins opposed in all of the Am–V pairs at 3.45 Å, none of the Am–Am pairs at 4.03 Å, none at 5.59 Å and none at 5.65 Å)", "energy_meV_per_magnetic_atom": -4.7}, {"order": "parallel spins", "energy_meV_per_magnetic_atom": 0}]}, "structure": {"cell": {"a": 5.578, "b": 5.714, "c": 9.699, "beta": 124.8}, "sites": [["Am", "4e", 0.2601, 0.0476, 0.7513], ["Ta", "2a", 0, 0, 0], ["V", "2d", 0.5, 0, 0.5], ["O", "4e", 0.1586, 0.0244, 0.2427], ["O", "4e", 0.2384, 0.7125, 0.0451], ["O", "4e", 0.3307, 0.1951, 0.0402]], "relaxed_in": "r²SCAN+U (U = 1 eV on V)", "starting_structure": "a guess, made by putting other elements into another crystal's structure, with its cell estimated from like compounds, by learned potentials and a fit to DFT's volumes"}, "ground_state": {"method": "r²SCAN+U", "program": "dft", "energy_above_hull_meV_per_atom": 0}, "notes_on_the_results": {"notes": ["By their coarse meshes of k-points, the list's energies can be several meV off.", "The runs in the list of orders had another structure, spin state or filling of the orbitals than the ground state, so their energies don't measure the coupling of its spins.", "The crystal's relaxation began in space group I4/m with 10 atoms in the primitive cell, and didn't keep that symmetry.", "The lowest calculated mixture of competing phases rests on the fitted energy of V, with which that metal's compounds are usually off by 0.1 eV for each of its atoms, and seldom by over 0.3. Alloys and other metal-rich compounds of V are left out in r²SCAN+U, and one of them might lower the mixture.", "Spins are opposed in all of the Am–V pairs at 3.26 Å and in all at 3.40 Å. The pairs that O bridges at over 140° are Am–O–Am at 5.37 Å (160°) and 5.39 Å (159°), all parallel.", "This is the lowest state found from 13 collinear starts. The list's distances and energies, per Am or V atom, are from rougher runs with fewer k-points, on the structure to which parallel spins first relaxed. With the two compared states relaxed and with the full k-points, this state lies 27 meV per Am or V atom below parallel spins. The order that is lowest in the list ends 27 meV per Am or V atom above this one. The list leaves out further states, from −13.4 up.", "This order ends lower than in the list, after a relaxation that strains the crystal by up to 1.6% and shifts atoms by up to 0.52 Å.", "Parallel spins gain 70 meV per Am or V atom on leaving the crystal's symmetry, under which the electrons share a degenerate level's orbitals equally. That comes from filling some of those orbitals rather than others, together with the distortion, and mostly from the filling if the atoms hardly move. The comparison of the orders allows for it.", "The electrons with a U may settle in several states, and this is the lowest that a search found in this cell. The orbitals with a U have less symmetry than the starting structure, and the atoms were free to follow.", "It is a half-metal, with its gap in the minority spin. r²SCAN puts the filled 5f levels of americium too high and the empty ones too low, which can close a gap, and then makes its magnetic order and spin polarisation unreliable.", "The crystal comes out as a metal with its U, which suits insulators: a U favours moments, and an order of charges or orbitals that would open a gap can be missed."]}}